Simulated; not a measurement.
{"formula": "Ti2CrAu", "space_group": "P4/mmm", "property": "plasma frequency and Fermi velocity", "method": {"name": "r²SCAN", "program": "The DFT code and BoltzTraP2 26.3.1", "known_error": "In our tests on 28 metals, its plasma frequencies missed the measured ones by 13% in the median and were mostly too high, most of all in the magnets Fe and FeSn, at 1.7 and 2.6 times the measured."}, "notes": ["BoltzTraP2 interpolated the bands from 288 irreducible k-points. The sums over the Fermi surface are at 300 K, without spin–orbit coupling. The plasma frequency is Drude's, unscreened. All electrons are taken to have one mean free path λ, which isn't calculated. Correlations that make electrons heavier are left out.", "These are the figures of the magnetic order that is given, and can change much with that order.", "The remaining notes are on the crystal's structure and ground state.", "r²SCAN puts the magnetic metals Cr, Fe and Co too low in energy beside many of their compounds, so one that has been made can seem unstable, most of all where that element is among its competing phases.", "r²SCAN can give a metal moments that are too large, or that the real one lacks, and can choose the wrong order."], "structure": {"cell": {"a": 3.128, "c": 6.293}, "sites": [["Ti", "2g", 0, 0, 0.2238], ["Cr", "1c", 0.5, 0.5, 0], ["Au", "1d", 0.5, 0.5, 0.5]], "relaxed_in": "r²SCAN", "starting_structure": "a calculated one from the Alexandria database"}, "values": {"plasma_frequency_eV": 4.57, "rms_fermi_velocity_1e5_m_per_s": 3.91, "resistivity_times_mean_free_path_1e-16_ohm_m2": 9.94, "lowest_plasma_frequency_eV": 4.36, "highest_plasma_frequency_eV": 4.68, "resistivity_times_mean_free_path_along_best_axis_1e-16_ohm_m2": 9.75, "resistivity_times_mean_free_path_along_worst_axis_1e-16_ohm_m2": 10.3, "spin_polarisation_of_current_percent": -3}, "ground_state": {"method": "r²SCAN", "program": "dft", "energy_above_hull_meV_per_atom": 91, "magnetic_order": "ferrimagnetic"}, "notes_on_the_results": {"notes": ["The plasma frequency is 4.68 eV in the ab plane and 4.36 along c, with a root mean square of 4.57.", "The resistivity times λ is 9.75 × 10⁻¹⁶ Ω m² in the ab plane and 10.3 along c, with a harmonic mean of 9.94.", "The mean plasma frequency is 3.18 eV for the majority spin and 3.28 eV for the minority spin, which add in squares. In these sums the two spins have 0.23 and 0.57 states per eV and atom, with root-mean-square velocities of 5.07 and 3.33 × 10⁵ m/s. With one relaxation time, the current's spin polarisation is 3%, in favour of the minority spin."]}, "run_times": {"this_property": ["r²SCAN single point with band energies, 3 runs (4 atoms, 3,388 k-points, spin-polarised): from 8 s (bands at 126 k-points) to 12 s (bands at 320 k-points) on 16 vCPUs (AMD EPYC), summing to 30 s.", "BoltzTraP2, band interpolation and Boltzmann transport, 2 runs (4 atoms, 8 bands): 10 s (126 irreducible k-points) and 10 s (288 irreducible k-points) on 4 vCPUs (Intel Xeon).", "Together these used 9.3 vCPU-minutes."]}}